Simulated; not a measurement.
{"formula": "ScPd", "space_group": "Pm-3m", "property": "relaxed structure and ground state", "method": {"name": "r²SCAN", "program": "VASP 6.6.1", "in_general": "The crystal is relaxed with density functional theory in VASP, a plane-wave PAW code, using r²SCAN, a meta-GGA functional, with spin. DFT starts from a learned potential's guess (PET-MAD or PET-OMat) where that lies near the starting structure, and from the starting structure too where the guess goes far. A few collinear magnetic orders are tried wherever a moment survives, and the relaxation keeps the starting symmetry unless such an order lowers it. All this is at 0 K, for perfectly ordered crystals, without zero-point energy, spin–orbit coupling, a Hubbard U or long-range dispersion forces. VASP gives the energies, forces and stresses, and our own optimiser moves the atoms and the cell, with the stress corrected for the finite cutoff."}, "values": {"volume_Å3_per_atom": 17.88, "density_g_per_cm3": 7.03, "formation_energy_eV_per_atom": -0.911, "cohesive_energy_eV_per_atom": 4.97, "band_gap_eV": 0.0, "magnetic_order": "none"}, "structure": {"cell": {"a": 3.294}, "sites": [["Sc", "1a", 0, 0, 0], ["Pd", "1b", 0.5, 0.5, 0.5]], "relaxed_in": "r²SCAN", "starting_structure": "a measured one from the Crystallography Open Database", "before_relaxation": {"space_group": "Pm-3m", "cell": {"a": 3.283}, "sites": [["Sc", "1a", 0, 0, 0], ["Pd", "1b", 0.5, 0.5, 0.5]]}}, "measured": ["Measured at an unlisted temperature: a = 3.283 Å (Transactions of the Metallurgical Society of AIME 224, 1082, 1962; COD 1523179). The relaxed volume is 1.0% larger."], "notes_on_the_results": {"notes": ["Relaxed ScPd: space group Pm-3m, 2 atoms in the primitive cell, 17.88 Å³ per atom, 7.03 g/cm³", "Neighbours: Sc has 8 Pd at 2.85 Å and 6 Sc at 3.29 Å. Pd has 8 Sc at 2.85 Å and 6 Pd at 3.29 Å.", "Formation energy: −0.911 eV per atom, from hcp Sc (space group P6_3/mmc, ferromagnetic in r²SCAN, unlike the real metal; the moments lower it by about 40 meV per atom) and fcc Pd (space group Fm-3m, ferromagnetic in r²SCAN, unlike the real metal; the moments lower it by about 10 meV per atom).", "Cohesive energy: 4.97 eV per atom, from free atoms. The elements' own are Sc 4.02, Pd 4.09.", "Magnetism: no moments. No lower state came from starting with parallel spins.", "Band gap (r²SCAN): none, so it is a metal. The density of states at the Fermi level, averaged over about 0.1 eV, is 0.59 per eV per atom."]}, "run_times": {"this_calculation": ["VASP, r²SCAN single point, 3 runs (2 atoms, light settings): from 22 s (1,024 k-points) to 36 s (1,024 k-points, spin-polarised) on 4 vCPUs (Intel Xeon), summing to 81 s.", "The learned potential PET-OMat, finite-difference Hessian to precondition DFT's relaxation, 2 runs (2 atoms): 9 to 12 s each on 4 vCPUs (AMD EPYC).", "VASP, r²SCAN relaxation, 2 runs (2 atoms): 23 s (1,372 k-points, 1 step) and 71 s (3,456 k-points, 2 steps) on 4 vCPUs (Intel Xeon).", "VASP, r²SCAN single point with band energies (2 atoms, 1,372 k-points, bands at 118 k-points): 35 s on 4 vCPUs (Intel Xeon).", "Together these used 15 vCPU-minutes."]}}